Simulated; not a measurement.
{"formula": "BaAu3In", "space_group": "Cmcm", "property": "Bader charges", "method": {"name": "r²SCAN, with Bader's analysis of the density", "program": "our DFT code", "known_error": "In our tests on over 100 crystals, our DFT code's and VASP's mean charges of an element differed by 0.01 e in the median, and by about 0.3 e at most, in perchlorates, where our DFT code's match a calculation with all the electrons."}, "notes": ["Sites are numbered by element in the order of the structure's list, and are given only where an element's atoms differ by 0.05 e or more.", "A Bader charge is not an oxidation state: in a salt it's usually smaller, and in an alloy it also counts how the atoms share the space.", "Our own script averages the atoms' charges, and gives any maximum of the density on a bond between two like atoms of a non-metal or metalloid to those atoms.", "Electrons between the atoms, as in an electride, count as an atom's unless the density has a maximum there.", "The values leave out spin–orbit coupling."], "structure": {"cell": {"a": 4.119, "b": 27.226, "c": 4.584}, "sites": [["Ba", "4c", 0, 0.0796, 0.25], ["Au", "4c", 0, 0.368, 0.25], ["Au", "4c", 0, 0.4707, 0.25], ["Au", "4c", 0, 0.6948, 0.25], ["In", "4c", 0, 0.7949, 0.25]], "relaxed_in": "r²SCAN", "starting_structure": "a calculated one from the Alexandria database"}, "values": {"mean_charges_e": {"Ba": 1.36, "Au": -0.69, "In": 0.71}, "charges_of_unlike_sites_e": {"Au1": -0.72, "Au2": -0.68, "Au3": -0.67}, "mean_basin_volumes_Å3": {"Ba": 25.4, "Au": 27.4, "In": 21.1}}, "ground_state": {"method": "r²SCAN", "program": "our DFT code", "energy_above_hull_meV_per_atom": 50, "magnetic_order": "none"}, "run_times": {"this_property": ["Our DFT code, r²SCAN single point with Bader charges (10 atoms, 495 k-points): 16 s on 16 vCPUs (AMD EPYC)."]}}